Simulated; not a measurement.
{"formula": "Mo6AlSn", "space_group": "Pm-3", "property": "relaxed structure and formation energy", "method": {"name": "r²SCAN", "program": "dft", "known_error": "On alloys and other crystals with few anions or none in our tests, it missed measured formation enthalpies by 0.05 eV per atom and volumes by 1.5% on average. Its competing phases and elements may have used any of our builds. Put on one zero, their energies agreed within 0.13 meV per atom in nine of ten, but about one magnetic run in fifty ended in another state."}, "notes": ["A learned potential took the relaxation's first steps, and DFT finished it. No distortion of lower symmetry was looked for, except any that an order of spins or orbitals brings, so the crystal may be unstable against one.", "The values with spin–orbit coupling rest on a further run, with no atom moved. All the others leave it out.", "The hull is built from a list of measured and predicted phases of these elements, in the same method. Most of those were relaxed by a learned potential and then loosely by DFT, which in a few left the potential's cell as it was.", "In our tests the cohesive energies of 22 transition metals missed by 0.4 eV per atom on average, and a compound carries its elements' errors in proportion.", "The states at the Fermi level are averaged over about 0.1 eV.", "The formation energy is relative to bcc Mo, fcc Al and grey Sn.", "Our list of phases has no other structure of this formula, so none was compared.", "r²SCAN puts grey tin, the reference for Sn, about 0.1 eV per atom too far below white tin, the metal (against the real difference in Mehl et al., arXiv:2010.07168). So a metal's formation energy can be about 0.1 eV too high for each Sn atom, as our fit to measured intermetallics also finds, with a wide scatter. That changes its energy above the hull only where elemental Sn is a competing phase."], "structure": {"cell": {"a": 5.025}, "sites": [["Mo", "6f", 0.2437, 0, 0.5], ["Al", "1a", 0, 0, 0], ["Sn", "1b", 0.5, 0.5, 0.5]], "relaxed_in": "r²SCAN", "before_relaxation": {"source": "a guess, made by putting other elements into another crystal's structure, and relaxing or resizing it with learned potentials", "space_group": "Pm-3", "cell": {"a": 5.029}, "sites": [["Mo", "6f", 0.2418, 0, 0.5], ["Al", "1a", 0, 0, 0], ["Sn", "1b", 0.5, 0.5, 0.5]]}}, "values": {"formation_energy_eV_per_atom": -0.096, "energy_above_hull_meV_per_atom": 32, "cohesive_energy_eV_per_atom": 5.18, "band_gap_eV": 0.0, "states_at_fermi_level_per_eV_per_atom": 0.55, "unenhanced_sommerfeld_coefficient_mJ_per_K2_per_mol_of_atoms": 1.29, "density_g_per_cm3": 9.44, "volume_Å3_per_atom": 15.87, "magnetic_order": "none", "formation_energy_with_spin_orbit_eV_per_atom": -0.095, "band_gap_with_spin_orbit_eV": 0.0, "states_at_fermi_level_with_spin_orbit_per_eV_per_atom": 0.55, "dimensions_of_bonding": 3, "is_polar": false, "nearest_neighbours_Å": {"Mo–Mo": 2.45, "Mo–Al": 2.8, "Mo–Sn": 2.82}, "neighbours": {"Mo": "10 Mo (1 at 2.45, 1 at 2.58 and 8 at 3.08 Å), 2 Al at 2.80 Å and 2 Sn at 2.82 Å", "Al": "12 Mo at 2.80 Å [icosahedron]", "Sn": "12 Mo at 2.82 Å [icosahedron]"}, "lowest_mixture_of_other_formulas": [{"formula": "Mo3Al", "space_group": "Pm-3n", "share_of_atoms": 0.5, "formation_energy_eV_per_atom": -0.257, "structure_is_from": "the Materials Project"}, {"formula": "Mo", "share_of_atoms": 0.375}, {"formula": "Sn", "share_of_atoms": 0.125}], "energy_above_that_mixture_meV_per_atom": 32}, "notes_on_the_results": {"notes": ["The relaxed crystal is itself among the listed phases, one built by analogy with a form of Mo₆AlSi.", "No lower state came from starting with parallel spins."]}, "run_times": {"relaxation_and_ground_state": ["The learned potential PET-MAD, first guess at the structure, which DFT may not use (8 atoms): 9 s on 4 vCPUs (AMD EPYC).", "r²SCAN single point, 5 runs (8 atoms): from 5 s (250 k-points, light settings) to 9 s (686 k-points) on 4 vCPUs (AMD EPYC), summing to 38 s.", "r²SCAN relaxation (8 atoms, 432 k-points, 5 steps): 13 s on 4 vCPUs (Intel Xeon).", "r²SCAN single point with band energies (8 atoms, 432 k-points, bands at 139 k-points): 14 s on 4 vCPUs (AMD EPYC).", "r²SCAN single point with density of states (8 atoms, 128 k-points, 1,024-point k-mesh for the density of states): 8 s on 4 vCPUs (AMD EPYC).", "r²SCAN+SOC single point with density of states (8 atoms, 128 k-points, 1,024-point k-mesh for the density of states): 14 s on 16 vCPUs (AMD EPYC).", "Together these used 9.2 vCPU-minutes."]}}